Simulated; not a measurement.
{"series": "Core levels after adsorption of compounds of Ti on bare Al(111)", "what_changes": "the ligands", "about": "These values are gathered from the members' own records, and the series may have further members that aren't given here. A pair of members is compared in the methods that have both. The methods disagree on it if two put it in opposite orders, each by more than any stated margin, and it's otherwise too close to tell if one is within that margin. Signs are counted likewise. A percentage is null where the mean size is within the margin. Agreement between methods doesn't show that they're right.", "quantities": [{"quantity": "Ti 2p3/2 binding energy from the Fermi level, in eV", "methods_and_checks": ["Plane-wave PAW DFT in VASP 6.6.1, as the difference of total energies with and without a core hole, corrected on a surface for the hole's periodic images. Each functional takes the same structure, which r²SCAN+rVV10 in our DFT code relaxed, mostly from a learned potential's proposal. Each element's binding energies are tied to one measured line, so the functionals' agreement on their size shows little, and it's their changes between members that test them. The runs have a frozen core, and on our test molecules r²SCAN's 2p shifts of Al, Si, P and S were on average 6 to 7% larger than all-electron PySCF's, by up to 0.6 eV, and some metals' were off by as large a share or more. A small shift whose initial- and final-state parts nearly cancel can be off by a larger one. A member with unlike atoms of an element gives the sort that its note names. Unless the quantity names an element, that atom can be of another element from one member to the next, as the one that binds comes first. Outside metals each face has its own zero, its vacuum level, so a change of binding energy between faces includes that of their potentials, and spectra wouldn't show it as it stands. Members can differ in their site and coverage, and their own records have the known errors."], "members": [{"member": "TiCl4", "note": "2p3/2 of Ti in TiCl4, bonded to 4 Cl, and to 4 Al of the surface; its own record has a doubt; its sort is unchecked against measurements. The runs have no spin, and for such a Ti cases with and without spin compare poorly.", "RPBE": 454.77, "PBEsol": 454.74}, {"member": "Ti(NMe2)4", "note": "2p3/2 of Ti in Ti(NMe2)4, bonded to 4 N, and to 2 Al of the surface; its own record has a doubt; its sort is unchecked against measurements. The runs have no spin, and for such a Ti cases with and without spin compare poorly.", "RPBE": 455.12, "PBEsol": 455.08}]}, {"quantity": "shift of the named atom's line from the free molecule's, in eV", "methods_and_checks": ["Plane-wave PAW DFT in VASP 6.6.1, as the difference of total energies with and without a core hole, corrected on a surface for the hole's periodic images. Each functional takes the same structure, which r²SCAN+rVV10 in our DFT code relaxed, mostly from a learned potential's proposal. Each element's binding energies are tied to one measured line, so the functionals' agreement on their size shows little, and it's their changes between members that test them. The runs have a frozen core, and on our test molecules r²SCAN's 2p shifts of Al, Si, P and S were on average 6 to 7% larger than all-electron PySCF's, by up to 0.6 eV, and some metals' were off by as large a share or more. A small shift whose initial- and final-state parts nearly cancel can be off by a larger one. A member with unlike atoms of an element gives the sort that its note names. Unless the quantity names an element, that atom can be of another element from one member to the next, as the one that binds comes first. Outside metals each face has its own zero, its vacuum level, so a change of binding energy between faces includes that of their potentials, and spectra wouldn't show it as it stands. Members can differ in their site and coverage, and their own records have the known errors."], "members": [{"member": "TiCl4", "note": "2p3/2 of Ti in TiCl4, bonded to 4 Cl, and to 4 Al of the surface; counted from free TiCl4's Ti bonded to 4 Cl; its own record has a doubt; its sort is unchecked against measurements. The runs have no spin, and for such a Ti cases with and without spin compare poorly.", "RPBE": -5.86, "PBEsol": -5.71}, {"member": "Ti(NMe2)4", "note": "2p3/2 of Ti in Ti(NMe2)4, bonded to 4 N, and to 2 Al of the surface; counted from free Ti(NMe2)4's Ti bonded to 4 N; its own record has a doubt; its sort is unchecked against measurements. The runs have no spin, and for such a Ti cases with and without spin compare poorly.", "RPBE": -1.31, "PBEsol": -1.13}]}, {"quantity": "shift from the substrate's own line, of a surface atom that the species has changed, in eV", "methods_and_checks": ["Plane-wave PAW DFT in VASP 6.6.1, as the difference of total energies with and without a core hole, corrected on a surface for the hole's periodic images. Each functional takes the same structure, which r²SCAN+rVV10 in our DFT code relaxed, mostly from a learned potential's proposal. Each element's binding energies are tied to one measured line, so the functionals' agreement on their size shows little, and it's their changes between members that test them. The runs have a frozen core, and on our test molecules r²SCAN's 2p shifts of Al, Si, P and S were on average 6 to 7% larger than all-electron PySCF's, by up to 0.6 eV, and some metals' were off by as large a share or more. A small shift whose initial- and final-state parts nearly cancel can be off by a larger one. A member with unlike atoms of an element gives the sort that its note names. Unless the quantity names an element, that atom can be of another element from one member to the next, as the one that binds comes first. Outside metals each face has its own zero, its vacuum level, so a change of binding energy between faces includes that of their potentials, and spectra wouldn't show it as it stands. Members can differ in their site and coverage, and their own records have the known errors."], "members": [{"member": "TiCl4", "note": "2p3/2 of surface Al bonded to 6 Al, and to Cl and Ti of the species; its sort is unchecked against measurements", "r²SCAN": 0.48, "RPBE": 0.49, "PBEsol": 0.48}, {"member": "Ti(NMe2)4", "note": "2p3/2 of surface Al bonded to 6 Al, and to N of the species; its own record has a doubt; its sort is unchecked against measurements", "r²SCAN": 0.27, "RPBE": 0.3, "PBEsol": 0.29}], "agreement": {"margin": 0.1, "all methods": {"on_each_member's_sign": {"agree": 2, "disagree": 0}, "on_each_pair's_order": {"agree": 1, "disagree": 0}}, "RPBE against r²SCAN": {"on_each_member's_sign": {"agree": 2, "disagree": 0}, "on_each_pair's_order": {"agree": 1, "disagree": 0}, "mean_difference": 0.02, "mean_absolute_difference_as_percent_of_the_mean_size": 5.3, "mean_absolute_difference_in_changes_between_members_as_percent_of_their_mean_size": 9.5}, "PBEsol against r²SCAN": {"on_each_member's_sign": {"agree": 2, "disagree": 0}, "on_each_pair's_order": {"agree": 1, "disagree": 0}, "mean_difference": 0.01, "mean_absolute_difference_as_percent_of_the_mean_size": 2.7, "mean_absolute_difference_in_changes_between_members_as_percent_of_their_mean_size": 9.5}}}]}